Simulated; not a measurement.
{"formula": "NaTlIn2Cl4", "space_group": "P2/m", "property": "band gap", "method": {"name": "HSE06, without phonons or spin–orbit coupling, but for the values that name the coupling", "program": "dft", "known_error": "In our tests on 150 semiconductors to which it gave 1 to 4 eV, HSE06 missed the measured gap by 0.3 eV on average, and was up to about 1 eV too narrow in ionic ones."}, "notes": ["The change that spin–orbit coupling makes to the gap is from HSE06 made self-consistent with it.", "In our tests on five halides of Tl or Pb, HSE06's gap with the coupling was 0.4 to 1.0 eV narrower than the measured one.", "Coordinates of k are in the reciprocal axes of the conventional cell."], "values": {"band_gap_eV": 1.9, "gap_type": "indirect", "valence_top_at": "Γ", "conduction_bottom_at": "zone-boundary point k = (0.5, 0.5, −0.5)", "least_direct_gap_eV": 1.95, "least_direct_gap_at": "zone-boundary point k = (0.5, 0.5, −0.5)", "band_gap_with_spin_orbit_eV": 1.82, "least_direct_gap_with_spin_orbit_eV": 1.88}, "structure": {"cell": {"a": 7.571, "b": 4.251, "c": 7.673, "beta": 108.17}, "sites": [["Na", "1a", 0, 0, 0], ["Tl", "1e", 0.5, 0.5, 0], ["In", "1f", 0, 0.5, 0.5], ["In", "1g", 0.5, 0, 0.5], ["Cl", "2m", 0.2307, 0, 0.7651], ["Cl", "2n", 0.2231, 0.5, 0.2251]], "relaxed_in": "r²SCAN+rVV10", "starting_structure": "a calculated one from the Alexandria database"}, "ground_state": {"method": "r²SCAN+rVV10", "program": "dft", "energy_above_hull_meV_per_atom": 93, "band_gap_eV": 1.43, "band_gap_with_spin_orbit_eV": 1.36, "magnetic_order": "none"}, "run_times": {"this_property": ["HSE06 single point, 2 runs (8 atoms): 7 s (16 k-points) and 14 s (72 k-points) on 16 vCPUs.", "HSE06+SOC single point (8 atoms, 16 k-points): 58 s on 16 vCPUs (Intel Xeon).", "Together these used 21 vCPU-minutes."]}}